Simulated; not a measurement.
{"formula": "YMg2Cu2", "space_group": "I4/mmm", "property": "plasma frequency and Fermi velocity", "method": {"name": "r²SCAN", "program": "The DFT code and BoltzTraP2 26.3.1", "known_error": "In our tests on 28 metals, its plasma frequencies missed the measured ones by 13% in the median and were mostly too high, most of all in the magnets Fe and FeSn, at 1.7 and 2.6 times the measured."}, "notes": ["BoltzTraP2 interpolated the bands from 187 irreducible k-points. The sums over the Fermi surface are at 300 K, without spin–orbit coupling. The plasma frequency is Drude's, unscreened. All electrons are taken to have one mean free path λ, which isn't calculated. Correlations that make electrons heavier are left out."], "structure": {"cell": {"a": 4.054, "c": 11.839}, "sites": [["Y", "2a", 0, 0, 0], ["Mg", "4d", 0, 0.5, 0.25], ["Cu", "4e", 0, 0, 0.4001]], "relaxed_in": "r²SCAN", "starting_structure": "a calculated one from the Open Quantum Materials Database"}, "values": {"plasma_frequency_eV": 6.16, "rms_fermi_velocity_1e5_m_per_s": 7.02, "resistivity_times_mean_free_path_1e-16_ohm_m2": 9.43, "lowest_plasma_frequency_eV": 6.04, "highest_plasma_frequency_eV": 6.23, "resistivity_times_mean_free_path_along_best_axis_1e-16_ohm_m2": 8.93, "resistivity_times_mean_free_path_along_worst_axis_1e-16_ohm_m2": 10.6}, "ground_state": {"method": "r²SCAN", "program": "dft", "energy_above_hull_meV_per_atom": 54, "magnetic_order": "none"}, "notes_on_the_results": {"notes": ["The plasma frequency is 6.23 eV in the ab plane and 6.04 along c, with a root mean square of 6.16. On their own k-mesh, these sums have 0.57 states per eV and atom at the Fermi level.", "The resistivity times λ is 8.93 × 10⁻¹⁶ Ω m² in the ab plane and 10.6 along c, with a harmonic mean of 9.43."]}, "run_times": {"this_property": ["r²SCAN single point with band energies, 3 runs (5 atoms, 512 k-points): from 10 s (bands at 87 k-points) to 20 s (bands at 320 k-points) on 4 vCPUs (AMD EPYC), summing to 44 s.", "BoltzTraP2, band interpolation and Boltzmann transport, 2 runs (5 atoms, 5 bands): 10 s (87 irreducible k-points) and 11 s (187 irreducible k-points) on 4 vCPUs (AMD EPYC).", "Together these used 4.3 vCPU-minutes."]}}